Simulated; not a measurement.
{"formula": "Co3Ir2", "space_group": "R-3m", "property": "Bader charges", "method": {"name": "r²SCAN, with Bader's analysis of the density", "program": "our DFT code", "known_error": "In our tests on over 100 crystals, our DFT code's and VASP's mean charges of an element differed by 0.01 e in the median, and by about 0.3 e at most, in perchlorates, where our DFT code's match a calculation with all the electrons."}, "notes": ["Sites are numbered by element in the order of the structure's list, and are given only where an element's atoms differ by 0.05 e or more.", "A Bader charge is not an oxidation state: in a salt it's usually smaller, and in an alloy it also counts how the atoms share the space.", "Our own script averages the atoms' charges, and gives any maximum of the density on a bond between two like atoms of a non-metal or metalloid to those atoms.", "Electrons between the atoms, as in an electride, count as an atom's unless the density has a maximum there.", "The values leave out spin–orbit coupling.", "The remaining notes are on the crystal's structure and ground state.", "r²SCAN puts the magnetic metals Cr, Fe and Co too low in energy beside many of their compounds, so one that has been made can seem unstable, most of all where that element is among its competing phases.", "r²SCAN can give a metal moments that are too large, or that the real one lacks, and can choose the wrong order."], "values": {"mean_charges_e": {"Co": 0.27, "Ir": -0.4}, "charges_of_unlike_sites_e": {"Co1": 0.41, "Co2": 0.2}, "mean_basin_volumes_Å3": {"Co": 10.7, "Ir": 15.3}}, "structure": {"cell": {"a": 2.636, "c": 31.312}, "sites": [["Co", "3a", 0, 0, 0], ["Co", "6c", 0, 0, 0.1974], ["Ir", "6c", 0, 0, 0.4008]], "relaxed_in": "r²SCAN", "starting_structure": "a calculated one from the Alexandria database"}, "ground_state": {"method": "r²SCAN", "program": "our DFT code", "energy_above_hull_meV_per_atom": 58, "magnetic_order": "ferromagnetic"}, "run_times": {"this_property": ["Our DFT code, r²SCAN single point with Bader charges (5 atoms, 1,600 k-points, spin-polarised): 61 s on 4 vCPUs (AMD EPYC)."]}}